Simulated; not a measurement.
{"formula": "SrMg2NiF8", "space_group": "Cmmm", "property": "magnetic ordering temperature, exchange couplings and magnons", "method": {"name": "r²SCAN+U (U = 2.4 eV on Ni) fit to collinear orders' energies, with a classical Monte Carlo", "program": "The DFT code and UppASD 6.0.2", "known_error": "On oxides and fluorides with a U it was mostly too low, and came within a quarter of the measured ordering temperature for 7 of 9 in our first test but only 1 of 11 in a second, where it gave 0.1 to 2 times the measured one, and it was far too high for a ferromagnetic iodide."}, "notes": ["These values belong to the calculated collinear order, which may well not be the real one, and another order would have others.", "The couplings are from the energies of collinear orders, with the relaxed crystal held. 10 runs were made, in cells of up to 24 atoms. The k-meshes have 30 to 36 points.", "They are fitted to E = −Σ J e·e over pairs of unit vectors, so a positive J favours parallel spins. There are 5 couplings, out to 9.4 Å, which take in those of longer bonds. The fit has no separate term for one bond within that reach, at 7.00 Å, so its coupling is either missing or taken in by others. They have as many terms as there are energies, so nothing tests the fit.", "The model leaves out anisotropy, which can hold a collinear order against a small gain.", "The Curie–Weiss temperature is much rougher than an ordering temperature, and can have the wrong sign where couplings compete.", "A coupling's neighbours are the number of such pairs that an atom of its first site has, on average.", "With the same couplings, quantum spins S would have mean-field and Curie–Weiss temperatures (S + 1)/S times as large as these classical ones.", "With a U the couplings and magnons may still be too strong. Classical spins order too low, which can hide that in the temperature.", "The remaining notes are on the crystal's structure and ground state.", "In our tests on five chlorides and bromides, the gap in r²SCAN with a U was up to 1.5 eV too narrow. We have tested no fluoride, whose gap may be several eV too narrow.", "r²SCAN+U can choose the wrong magnetic order, or give one to a crystal that really has none."], "caution": "Some of these results are doubtful; see the notes after them.", "structure": {"cell": {"a": 6.789, "b": 7, "c": 6.477}, "sites": [["Sr", "2a", 0, 0, 0], ["Mg", "4l", 0, 0.5, 0.2648], ["Ni", "2d", 0, 0, 0.5], ["F", "4i", 0, 0.3327, 0], ["F", "4j", 0, 0.3014, 0.5], ["F", "8o", 0.2129, 0, 0.2864]], "relaxed_in": "r²SCAN+U (U = 2.4 eV on Ni)", "starting_structure": "a calculated one from the Alexandria database"}, "values": {"neel_temperature_K": null, "mean_field_temperature_K": 1.2, "curie_weiss_temperature_K": -1.1, "model_keeps_the_order": false, "magnon_bandwidth_meV": null, "mean_spins_with_what_they_induce_μB": {"Ni": 2.0}, "chief_couplings": [{"pair": "Ni–Ni", "distance_Å": 4.88, "neighbours": 4, "spins": "half opposed", "J_meV": 0.01}, {"pair": "Ni–Ni", "distance_Å": 6.48, "neighbours": 2, "spins": "opposed", "J_meV": 0.0}, {"pair": "Ni–Ni", "distance_Å": 6.79, "neighbours": 2, "spins": "opposed", "J_meV": -0.15}, {"pair": "Ni–Ni", "distance_Å": 8.11, "neighbours": 8, "spins": "half opposed", "J_meV": 0.0}, {"pair": "Ni–Ni", "distance_Å": 9.38, "neighbours": 4, "spins": "parallel", "J_meV": 0.0}]}, "ground_state": {"method": "r²SCAN+U", "program": "dft", "energy_above_hull_meV_per_atom": 94, "magnetic_order": "antiferromagnetic", "kind_of_order_is_decided_in_this_method": false}, "notes_on_the_results": {"notes": ["All of one atom's couplings add up to: Ni +0.30 meV. In such a sum each counts as positive where it favours this order. In the model, parallel spins lie 0.29 meV per spin above this order, with the structure held.", "Cooled in UppASD, the model ends in a spiral or canted state, under 0.01 meV per spin below this order. That gain is 0.1% of the cooled state's energy. In that state the Ni–Ni pairs at 4.88 Å that are opposed in this order have a mean cosine of −0.15, and the Ni–Ni pairs at 4.88 Å that are parallel in this order have a mean cosine of +0.21.", "In a classical Monte Carlo (UppASD) the cooled state orders at 0.06 K, against 1.2 K in mean field. Since that state isn't the collinear order that was calculated, only the mean-field figure, which is nearly the same for both, is given as a value. In two directions or three the order has next to no stiffness against a slow twist, since its couplings are weak there, or cancel. The Monte Carlo's figure then rests on what little holds the order together, and on the shape of the sample that was simulated, so it isn't given as a value. Whether and where the real crystal orders would also depend on quantum fluctuations and on the anisotropy, which is left out.", "The remaining notes are on the crystal's structure and ground state.", "The magnetic order is undecided, since the lowest states are too close to rank with confidence.", "The gap depends on the order: in r²SCAN+U and on the same k-points, another state, with a net moment of 2.0 μB per formula unit, has a gap that is 0.14 eV narrower."]}, "run_times": {"this_property": ["r²SCAN+U single point, 2 runs (24 atoms, 36 k-points, spin-polarised): 10 to 13 s each on 16 vCPUs (AMD EPYC).", "r²SCAN+U single point, 8 runs (24 atoms, spin-polarised): from 16 s to 23 s (both of those: 32 k-points) on 4 vCPUs (AMD EPYC), summing to 2.5 min.", "UppASD, classical Heisenberg Monte Carlo temperature scan with the model's ground state and spin waves (2 spins and 20 couplings per cell, supercells of some thousands of spins): 19 s on 16 vCPUs (Intel Xeon).", "Together these used 21 vCPU-minutes."]}}